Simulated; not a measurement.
{"formula": "C4H8ClLiO2", "space_group": "P2_12_12_1", "property": "orbital make-up of the electronic states", "method": {"name": "r²SCAN+rVV10, with Löwdin's projections of the states", "program": "our DFT code", "known_error": "In our tests on 61 crystals, our DFT code and VASP agreed within 0.05 eV on a centre and 1 point on a share nine times in ten, but another choice of orbitals often changes a share by 10 to 60% of itself, and typically moves a centre by 0.1 eV, or by 0.3 for an early metal's d and 0.7 for a metal's p."}, "notes": ["Our DFT code projects the states on free atoms' orbitals, made orthogonal by Löwdin's method, and our own script averages over energy, so counts and shares are approximate.", "A shell's centre is the mean energy of the middle 80% of its filled states, over all its element's atoms, and its marks are the means around their 10% and 90% points. Its count includes its share of the bonds, so a formally empty shell has one too.", "What a shell has below the lowest energy that is counted, as in the 2s bands of N, O and F, is left out, so its count can be short.", "Energies are from the valence-band top, and states are counted down to −12 eV. A shell may have gaps between its marks, so its centre is a mean and needn't be a level. Weight in a distant band can pull a mark far out, and the centre too.", "The shares of the highest filled and the lowest empty state are means over any states that are degenerate with them. Those within 0.3 eV can differ, since a flatter band nearby can outweigh that state.", "The remaining notes are on the crystal's structure and ground state.", "The gap in r²SCAN+rVV10 is typically 20 to 30% too narrow, by our tests."], "caution": "Some of these results are doubtful; see the notes after them.", "values": {"filled_shells": {"H 1s": {"electrons_per_atom": 0.7, "centre_eV": -4.95, "lower_mark_eV": -9.5, "upper_mark_eV": -1.8}, "C 2p": {"electrons_per_atom": 2.7, "centre_eV": -5.12, "lower_mark_eV": -8.1, "upper_mark_eV": -2.1}, "O 2p": {"electrons_per_atom": 4.5, "centre_eV": -3.9, "lower_mark_eV": -8.6, "upper_mark_eV": -0.5}, "Cl 3p": {"electrons_per_atom": 5.8, "centre_eV": -0.89, "lower_mark_eV": -1.5, "upper_mark_eV": -0.5}}, "shares_within_0.3_eV_of_the_valence_band_top_percent": {"O 2p": 54, "C 2p": 19, "Cl 3p": 16, "H 1s": 9, "the rest": 3}, "shares_within_0.3_eV_of_the_conduction_band_bottom_percent": {"C 2p": 26, "H 1s": 18, "O 2p": 4, "Cl 3p": 1, "the rest": 52}, "shares_of_the_highest_filled_state_percent": {"O 2p": 56, "C 2p": 20, "Cl 3p": 13, "H 1s": 8, "the rest": 3}, "shares_of_the_lowest_empty_state_percent": {"H 1s": 24, "C 2p": 9, "O 2p": 3, "the rest": 63}}, "structure": {"cell": {"a": 7.114, "b": 7.437, "c": 11.359}, "sites": [["Li", "4a", 0.1393, 0.1226, 0.0366], ["H", "4a", -0.0037, 0.0333, 0.4706], ["H", "4a", 0.0391, 0.3333, 0.6042], ["H", "4a", 0.033, 0.8536, 0.6781], ["H", "4a", 0.0441, 0.2429, 0.4002], ["H", "4a", 0.0775, 0.5253, 0.2468], ["H", "4a", 0.0791, 0.0583, 0.7555], ["H", "4a", 0.0978, 0.8663, 0.2964], ["H", "4a", 0.1465, 0.6819, 0.8555], ["C", "4a", 0.0647, 0.0097, 0.2878], ["C", "4a", 0.0844, 0.1008, 0.4059], ["C", "4a", 0.1043, 0.8233, 0.8623], ["C", "4a", 0.1209, 0.9172, 0.7451], ["O", "4a", 0.1894, 0.0897, 0.2033], ["O", "4a", 0.2245, 0.9092, 0.9466], ["Cl", "4a", 0.1827, 0.6298, 0.4813]], "relaxed_in": "r²SCAN+rVV10", "starting_structure": "a measured one from the Crystallography Open Database"}, "ground_state": {"method": "r²SCAN+rVV10", "program": "our DFT code", "energy_above_hull_meV_per_atom": 194, "magnetic_order": "none"}, "notes_on_the_results": {"notes": ["The rest of the states lies in shells that aren't named, such as most elements' outer s, or in no orbital, as between the atoms. At the conduction-band bottom it is so large that the named shells are a poor description. Most metals' empty p shells aren't projected on, so their neighbours' counts and shares take in part of that weight."]}, "run_times": {"this_property": ["Our DFT code, r²SCAN+rVV10 single point with density of states (64 atoms, 48 k-points, 320-point k-mesh for the density of states): 2.5 min on 16 vCPUs (AMD EPYC)."]}}